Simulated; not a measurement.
{"material": "amorphous Al₂Hf₂O₇ on GaSb", "family": "amorphous insulators on silicon, germanium and other cubic channels", "design": {"channel": "GaSb", "host": "Hf", "guest": "Al", "share": 0.5, "nitrogen": 0}, "what": "one periodic stack of amorphous Al₂Hf₂O₇ and GaSb(001), with two interfaces", "formula": "Al30Ga48Hf30O117Sb40", "method": "A stack is periodic, with two abrupt interfaces on GaSb(001), and has no native oxide, interlayer, hydrogen or fixed charge. Both of the channel's faces end in Ga. The insulator has just enough extra anions to take the electrons of the faces' cut bonds. The insulator was melted and quenched between the faces by the learned potential PET-MAD, with every mass set to 25 u, under restraints that keep the channel whole, its back bonds free of anions, the anions apart and the film unpolarised. Then r²SCAN relaxed it for up to about eight steps at one k-point, with the channel's inner planes held, and lined up the two sides by the potentials at their atoms. The insulator's edges are medians over 6 cells of the glass alone, which PET-MAD quenched and r²SCAN relaxed. They are from PBE0 with 1/ε∞ of exact exchange, in one snapshot of PET-MAD's zero-point and 300 K vibrations. The channel's edges are HSE06's at r²SCAN's lattice, with the valence edge raised as spin–orbit coupling raises r²SCAN's. The code is our DFT code, but for the channel's lattice and spin–orbit shift and the glass's ε∞, which are VASP's.", "check_against_measurements": {"summary": "This method failed its check, against internal photoemission from one group on 12 channels and photoemission from seven groups on silicon. Between channels, a change in the insulator's conduction edge over the channel's valence edge was 0.68 eV off (root mean square), where 0.5 was allowed and predicting no change gives 0.70. A change of insulator was 0.69 eV off for electrons, against 0.64, and 0.87 for holes, against 0.92. Without silica, both were about twice as far off as predicting no change. Against internal photoemission, the conduction edges of insulators other than silica lay 0.5 eV too low on silicon, on average, and 0.5 eV too high on germanium. Barriers for holes were 0.7 eV too high on average, and Al₂O₃'s and HfO₂'s on silicon 0.9 to 2.3 eV too high. Nine of the alloy channels weren't compared, SiGe among them. The channel's gap, which the barrier for electrons subtracts, is unchecked, as are the density, the permittivity and the bonds.", "properties": {}}, "caveats": ["The potential feels no long-range field, and it sets where the ions near the interface end up, and so the interface's dipole. Melting eight pairs again in r²SCAN moved their mean barriers by up to 0.7 eV, and the standard errors leave that out.", "A stack has a gap if r²SCAN gives it over 0.3 eV at its one k-point. The others are averaged in, and the mean is unsound if they are the majority.", "By our own rule, a cell is partly crystallised if its cations' strongest Bragg peak is over half a perfect crystal's. Glassy ones have 0.15 to 0.4 of it, and some lie between.", "The hybrid's gaps of these glasses can miss those of real films by about 2 eV either way. Silica's is 9.9 eV against a measured 8.9 (Afanas'ev and Stesmans, 2000)."], "against_photoemission": "This very pair wasn't compared. In the check's Al₂O₃ on GaSb, the insulator's conduction edge over the channel's valence edge is within 0.1 eV of one group's measured value, and the barrier for holes is 1.14 eV above what follows from that group's gap of the insulator. This design may miss by another amount.", "this_stack": {"electron_barrier_ev": 2.45, "hole_barrier_ev": 3.676, "r2scan_gap_at_one_k_point_ev": 1.012}, "mean_of_all_stacks": {"electron_barrier_ev": 2.599, "hole_barrier_ev": 3.527, "percent_with_a_gap": 90.0}, "partly_crystallised": false, "strongest_bragg_peak_of_the_cations": 0.144, "mean_atom_of_the_channel_faces": {"bonds_to_insulator_anions": 2.0, "bonds_to_insulator_cations": 0.062, "bonds_along_the_face": 0.0, "share_with_under_four_bonds": 0.125}, "largest_force_left_ev_angstrom": 0.406, "quench_ps": 13.8, "structure_from_learned_potential": {"lattice_angstrom": [[12.272, 0.0, 0.0], [0.0, 12.272, 0.0], [0.0, 0.0, 33.306]], "sites_fractional": [["Ga", 0.9802, 0.9814, 0.4705], ["Ga", 0.2771, 0.2506, 0.4744], ["Ga", 0.9559, 0.4796, 0.4616], ["Ga", 0.2457, 0.7459, 0.4488], ["Ga", 0.4777, 0.988, 0.4583], ["Ga", 0.7699, 0.2629, 0.4584], ["Ga", 0.5061, 0.5353, 0.453], ["Ga", 0.7894, 0.7658, 0.4599], ["Sb", 0.1268, 0.3703, 0.4255], ["Sb", 0.3721, 0.1326, 0.4153], ["Sb", 0.1179, 0.8868, 0.4161], ["Sb", 0.3716, 0.6272, 0.4042], ["Sb", 0.6166, 0.3724, 0.4162], ["Sb", 0.8834, 0.121, 0.4176], ["Sb", 0.6278, 0.8712, 0.4195], ["Sb", 0.8703, 0.6206, 0.4104], ["Ga", 0.0065, 0.2525, 0.3719], ["Ga", 0.2495, 0.0014, 0.369], ["Ga", 0.0009, 0.7503, 0.369], ["Ga", 0.2374, 0.4887, 0.3693], ["Ga", 0.5009, 0.2493, 0.3682], ["Ga", 0.7483, 0.0005, 0.371], ["Ga", 0.5069, 0.7572, 0.367], ["Ga", 0.7417, 0.4938, 0.3683], ["Sb", 0.125, 0.125, 0.3224], ["Sb", 0.375, 0.375, 0.3224], ["Sb", 0.125, 0.625, 0.3224], ["Sb", 0.375, 0.875, 0.3224], ["Sb", 0.625, 0.125, 0.3224], ["Sb", 0.875, 0.375, 0.3224], ["Sb", 0.625, 0.625, 0.3224], ["Sb", 0.875, 0.875, 0.3224], ["Ga", 0.0, 0.0, 0.2763], ["Ga", 0.25, 0.25, 0.2763], ["Ga", 0.0, 0.5, 0.2763], ["Ga", 0.25, 0.75, 0.2763], ["Ga", 0.5, 0.0, 0.2763], ["Ga", 0.75, 0.25, 0.2763], ["Ga", 0.5, 0.5, 0.2763], ["Ga", 0.75, 0.75, 0.2763], ["Sb", 0.125, 0.375, 0.2303], ["Sb", 0.375, 0.125, 0.2303], ["Sb", 0.125, 0.875, 0.2303], ["Sb", 0.375, 0.625, 0.2303], ["Sb", 0.625, 0.375, 0.2303], ["Sb", 0.875, 0.125, 0.2303], ["Sb", 0.625, 0.875, 0.2303], ["Sb", 0.875, 0.625, 0.2303], ["Ga", 0.0, 0.25, 0.1842], ["Ga", 0.25, 0.0, 0.1842], ["Ga", 0.0, 0.75, 0.1842], ["Ga", 0.25, 0.5, 0.1842], ["Ga", 0.5, 0.25, 0.1842], ["Ga", 0.75, 0.0, 0.1842], ["Ga", 0.5, 0.75, 0.1842], ["Ga", 0.75, 0.5, 0.1842], ["Sb", 0.125, 0.125, 0.1382], ["Sb", 0.375, 0.375, 0.1382], ["Sb", 0.125, 0.625, 0.1382], ["Sb", 0.375, 0.875, 0.1382], ["Sb", 0.625, 0.125, 0.1382], ["Sb", 0.875, 0.375, 0.1382], ["Sb", 0.625, 0.625, 0.1382], ["Sb", 0.875, 0.875, 0.1382], ["Ga", 0.9985, 0.0044, 0.0919], ["Ga", 0.2444, 0.252, 0.0914], ["Ga", 0.0043, 0.4962, 0.0878], ["Ga", 0.2579, 0.742, 0.0947], ["Ga", 0.5054, 0.9969, 0.0907], ["Ga", 0.755, 0.2459, 0.092], ["Ga", 0.5053, 0.4958, 0.0926], ["Ga", 0.7518, 0.751, 0.093], ["Sb", 0.1296, 0.368, 0.0381], ["Sb", 0.3765, 0.13, 0.0466], ["Sb", 0.1351, 0.8741, 0.0525], ["Sb", 0.3977, 0.6388, 0.0513], ["Sb", 0.6282, 0.3677, 0.0455], ["Sb", 0.8935, 0.1454, 0.0448], ["Sb", 0.6403, 0.8781, 0.0447], ["Sb", 0.8771, 0.6364, 0.0435], ["Ga", 0.0373, 0.2221, 0.978], ["Ga", 0.2423, 0.0095, 0.0045], ["Ga", 0.9957, 0.7896, 0.0018], ["Ga", 0.2875, 0.4988, 0.0094], ["Ga", 0.4661, 0.2787, 0.9995], ["Ga", 0.8002, 0.99, 0.0037], ["Ga", 0.5409, 0.7359, 0.995], ["Ga", 0.718, 0.5305, 0.0042], ["Al", 0.4052, 0.0563, 0.6742], ["O", 0.4789, 0.2106, 0.9523], ["O", 0.4055, 0.3797, 0.7864], ["O", 0.0772, 0.185, 0.5778], ["Al", 0.0124, 0.7323, 0.9081], ["O", 0.0606, 0.6329, 0.7581], ["O", 0.7074, 0.861, 0.6165], ["O", 0.7688, 0.7275, 0.5133], ["O", 0.5066, 0.5635, 0.7591], ["O", 0.9219, 0.1992, 0.8695], ["O", 0.0085, 0.8354, 0.8711], ["O", 0.2488, 0.7131, 0.4997], ["Hf", 0.5916, 0.5969, 0.5314], ["O", 0.351, 0.7428, 0.5778], ["O", 0.8207, 0.8212, 0.8223], ["O", 0.5838, 0.7477, 0.552], ["O", 0.8443, 0.3845, 0.4824], ["Hf", 0.6115, 0.9795, 0.6386], ["Al", 0.3354, 0.2455, 0.6177], ["O", 0.9829, 0.3106, 0.6378], ["O", 0.2485, 0.2389, 0.8715], ["Al", 0.9997, 0.9718, 0.7637], ["Al", 0.3121, 0.5168, 0.6807], ["Al", 0.5132, 0.0188, 0.7953], ["O", 0.066, 0.3022, 0.9292], ["O", 0.9287, 0.9211, 0.9845], ["O", 0.1956, 0.5465, 0.5609], ["Hf", 0.5165, 0.3628, 0.7253], ["Al", 0.1452, 0.5911, 0.6072], ["O", 0.4321, 0.9679, 0.5083], ["Al", 0.8552, 0.8533, 0.8735], ["O", 0.017, 0.013, 0.8165], ["Hf", 0.4286, 0.6637, 0.624], ["Al", 0.2044, 0.6516, 0.757], ["Hf", 0.32, 0.6182, 0.5388], ["O", 0.6469, 0.6812, 0.8185], ["Al", 0.1708, 0.3435, 0.8916], ["O", 0.4851, 0.7912, 0.8379], ["O", 0.8691, 0.8229, 0.6616], ["Hf", 0.3763, 0.238, 0.817], ["O", 0.4819, 0.1529, 0.7864], ["O", 0.4336, 0.5794, 0.9198], ["Hf", 0.6719, 0.5292, 0.7963], ["O", 0.3926, 0.9419, 0.7838], ["Al", 0.5211, 0.6519, 0.717], ["Hf", 0.5117, 0.653, 0.8729], ["Hf", 0.8812, 0.631, 0.5449], ["Hf", 0.9031, 0.4654, 0.6301], ["O", 0.9573, 0.6201, 0.8327], ["O", 0.2699, 0.1034, 0.8178], ["O", 0.0624, 0.8038, 0.9496], ["O", 0.5996, 0.4159, 0.5243], ["O", 0.8922, 0.8666, 0.4713], ["Al", 0.5103, 0.0657, 0.884], ["O", 0.47, 0.2144, 0.8671], ["O", 0.5627, 0.7347, 0.6435], ["O", 0.5232, 0.9549, 0.9209], ["O", 0.2566, 0.4528, 0.8973], ["Hf", 0.7426, 0.4946, 0.7025], ["O", 0.5791, 0.5845, 0.9843], ["Al", 0.2749, 0.2754, 0.7038], ["O", 0.9723, 0.6003, 0.596], ["Hf", 0.2601, 0.6003, 0.9153], ["O", 0.6742, 0.2914, 0.5815], ["O", 0.3244, 0.9748, 0.706], ["Al", 0.0094, 0.5268, 0.8652], ["Hf", 0.8019, 0.1344, 0.9137], ["O", 0.5971, 0.982, 0.5727], ["O", 0.1229, 0.0189, 0.7464], ["O", 0.8096, 0.3008, 0.9197], ["O", 0.4679, 0.3065, 0.6091], ["O", 0.425, 0.6039, 0.6838], ["O", 0.3345, 0.7445, 0.8885], ["O", 0.7087, 0.4419, 0.8436], ["O", 0.2315, 0.3347, 0.6225], ["O", 0.0916, 0.6174, 0.8969], ["O", 0.3001, 0.623, 0.7968], ["O", 0.4688, 0.5649, 0.5781], ["O", 0.8918, 0.3736, 0.5749], ["Hf", 0.6548, 0.8421, 0.8253], ["Hf", 0.0545, 0.9841, 0.9456], ["O", 0.7063, 0.8638, 0.8839], ["O", 0.6398, 0.1516, 0.9002], ["Al", 0.7451, 0.6801, 0.931], ["O", 0.0194, 0.833, 0.7823], ["O", 0.6575, 0.6134, 0.8964], ["O", 0.6923, 0.8844, 0.693], ["O", 0.2366, 0.9416, 0.953], ["O", 0.8372, 0.7588, 0.7359], ["Hf", 0.1687, 0.0814, 0.5514], ["O", 0.4491, 0.0099, 0.6261], ["O", 0.0411, 0.7012, 0.6704], ["Hf", 0.43, 0.0277, 0.5632], ["O", 0.2766, 0.5755, 0.6344], ["O", 0.8642, 0.1421, 0.5813], ["Hf", 0.6237, 0.2996, 0.6426], ["Al", 0.9865, 0.076, 0.8612], ["O", 0.6659, 0.1266, 0.6274], ["Al", 0.9516, 0.3271, 0.8942], ["O", 0.482, 0.5345, 0.8383], ["Hf", 0.7209, 0.7323, 0.6581], ["O", 0.9728, 0.5713, 0.5039], ["O", 0.3238, 0.1543, 0.5761], ["O", 0.9447, 0.1187, 0.9483], ["O", 0.2101, 0.1393, 0.5006], ["Al", 0.5011, 0.4929, 0.953], ["O", 0.2161, 0.5626, 0.716], ["O", 0.997, 0.94, 0.5995], ["O", 0.4326, 0.7943, 0.9647], ["O", 0.5313, 0.1582, 0.5438], ["O", 0.6119, 0.9282, 0.7729], ["Hf", 0.7131, 0.8424, 0.5571], ["O", 0.7779, 0.5505, 0.9529], ["O", 0.4075, 0.4181, 0.9833], ["O", 0.1473, 0.3292, 0.6994], ["Al", 0.9562, 0.2473, 0.5919], ["Hf", 0.9114, 0.6995, 0.7835], ["O", 0.3604, 0.0251, 0.8871], ["O", 0.0797, 0.4934, 0.6442], ["O", 0.4797, 0.7933, 0.7217], ["O", 0.532, 0.0107, 0.6945], ["Hf", 0.9811, 0.7882, 0.6197], ["O", 0.2649, 0.9526, 0.5762], ["O", 0.2983, 0.2036, 0.7482], ["O", 0.2132, 0.866, 0.8303], ["O", 0.7491, 0.5381, 0.5539], ["O", 0.7373, 0.0111, 0.9522], ["Al", 0.5775, 0.9005, 0.7234], ["O", 0.1106, 0.05, 0.8893], ["Al", 0.8371, 0.8785, 0.7091], ["O", 0.8047, 0.5625, 0.7666], ["O", 0.2304, 0.5883, 0.9708], ["Al", 0.243, 0.0955, 0.8703], ["O", 0.5548, 0.2377, 0.6933], ["O", 0.8815, 0.9975, 0.8857], ["O", 0.7832, 0.5863, 0.6455], ["O", 0.8606, 0.7722, 0.5776], ["O", 0.6211, 0.6122, 0.4731], ["O", 0.6607, 0.6415, 0.7074], ["O", 0.7365, 0.2181, 0.5116], ["Hf", 0.3667, 0.8806, 0.9231], ["Hf", 0.7393, 0.4509, 0.9012], ["Al", 0.2574, 0.8272, 0.6033], ["O", 0.7908, 0.9866, 0.5434], ["Hf", 0.697, 0.1247, 0.5626], ["O", 0.8663, 0.7381, 0.9108], ["O", 0.6609, 0.4119, 0.7501], ["O", 0.0626, 0.3914, 0.8607], ["Hf", 0.0489, 0.5733, 0.7006], ["Al", 0.9243, 0.0152, 0.5638], ["O", 0.584, 0.3975, 0.9236], ["Hf", 0.4898, 0.314, 0.5474], ["Al", 0.3403, 0.8304, 0.7033], ["O", 0.4362, 0.5535, 0.5028], ["Hf", 0.2682, 0.0491, 0.7597], ["O", 0.2701, 0.7787, 0.7471], ["O", 0.5684, 0.9971, 0.8422], ["Hf", 0.34, 0.8005, 0.8079], ["O", 0.6665, 0.7795, 0.9564], ["O", 0.8911, 0.9879, 0.7328], ["O", 0.0217, 0.0182, 0.5232], ["O", 0.139, 0.7451, 0.6023], ["Hf", 0.7593, 0.3744, 0.5375], ["O", 0.5861, 0.4397, 0.6786], ["O", 0.3646, 0.391, 0.6997], ["O", 0.9106, 0.4883, 0.6944], ["O", 0.1249, 0.0934, 0.9828], ["Al", 0.6542, 0.907, 0.9313], ["Al", 0.4068, 0.5222, 0.7945], ["O", 0.7677, 0.3744, 0.6545], ["Al", 0.0739, 0.8784, 0.8276], ["O", 0.3728, 0.3175, 0.5084], ["Al", 0.1158, 0.3501, 0.65], ["Al", 0.544, 0.2609, 0.9108], ["O", 0.3245, 0.8036, 0.6516], ["O", 0.9013, 0.4672, 0.8927], ["O", 0.3351, 0.18, 0.6666]]}, "structure_after_r2scan": {"lattice_angstrom": [[12.272, 0.0, 0.0], [0.0, 12.272, 0.0], [0.0, 0.0, 33.306]], "sites_fractional": [["Ga", 0.9807, 0.9771, 0.4678], ["Ga", 0.2663, 0.2422, 0.4704], ["Ga", 0.9498, 0.4634, 0.4617], ["Ga", 0.2502, 0.7437, 0.4482], ["Ga", 0.4676, 0.9792, 0.4573], ["Ga", 0.7643, 0.2482, 0.4573], ["Ga", 0.5062, 0.5284, 0.4519], ["Ga", 0.7917, 0.7645, 0.4604], ["Sb", 0.1244, 0.3682, 0.4249], ["Sb", 0.3717, 0.129, 0.4139], ["Sb", 0.121, 0.8832, 0.4163], ["Sb", 0.3747, 0.6256, 0.4037], ["Sb", 0.6159, 0.3661, 0.4164], ["Sb", 0.8869, 0.1194, 0.4161], ["Sb", 0.6257, 0.8679, 0.4211], ["Sb", 0.8706, 0.6147, 0.4123], ["Ga", 0.0058, 0.2527, 0.3707], ["Ga", 0.2488, 0.9995, 0.3683], ["Ga", 0.9994, 0.7477, 0.3696], ["Ga", 0.2368, 0.4887, 0.3691], ["Ga", 0.5, 0.2478, 0.3673], ["Ga", 0.748, 0.9985, 0.3719], ["Ga", 0.5076, 0.7586, 0.3667], ["Ga", 0.7405, 0.4925, 0.3687], ["Sb", 0.125, 0.125, 0.3224], ["Sb", 0.375, 0.375, 0.3224], ["Sb", 0.125, 0.625, 0.3224], ["Sb", 0.375, 0.875, 0.3224], ["Sb", 0.625, 0.125, 0.3224], ["Sb", 0.875, 0.375, 0.3224], ["Sb", 0.625, 0.625, 0.3224], ["Sb", 0.875, 0.875, 0.3224], ["Ga", 0.0, 0.0, 0.2763], ["Ga", 0.25, 0.25, 0.2763], ["Ga", 0.0, 0.5, 0.2763], ["Ga", 0.25, 0.75, 0.2763], ["Ga", 0.5, 0.0, 0.2763], ["Ga", 0.75, 0.25, 0.2763], ["Ga", 0.5, 0.5, 0.2763], ["Ga", 0.75, 0.75, 0.2763], ["Sb", 0.125, 0.375, 0.2303], ["Sb", 0.375, 0.125, 0.2303], ["Sb", 0.125, 0.875, 0.2303], ["Sb", 0.375, 0.625, 0.2303], ["Sb", 0.625, 0.375, 0.2303], ["Sb", 0.875, 0.125, 0.2303], ["Sb", 0.625, 0.875, 0.2303], ["Sb", 0.875, 0.625, 0.2303], ["Ga", 0.0, 0.25, 0.1842], ["Ga", 0.25, 0.0, 0.1842], ["Ga", 0.0, 0.75, 0.1842], ["Ga", 0.25, 0.5, 0.1842], ["Ga", 0.5, 0.25, 0.1842], ["Ga", 0.75, 0.0, 0.1842], ["Ga", 0.5, 0.75, 0.1842], ["Ga", 0.75, 0.5, 0.1842], ["Sb", 0.125, 0.125, 0.1382], ["Sb", 0.375, 0.375, 0.1382], ["Sb", 0.125, 0.625, 0.1382], ["Sb", 0.375, 0.875, 0.1382], ["Sb", 0.625, 0.125, 0.1382], ["Sb", 0.875, 0.375, 0.1382], ["Sb", 0.625, 0.625, 0.1382], ["Sb", 0.875, 0.875, 0.1382], ["Ga", 0.9976, 0.0053, 0.0916], ["Ga", 0.2431, 0.2524, 0.0906], ["Ga", 0.0035, 0.4961, 0.0873], ["Ga", 0.2573, 0.7428, 0.0943], ["Ga", 0.5054, 0.9968, 0.0902], ["Ga", 0.7538, 0.2468, 0.0913], ["Ga", 0.5034, 0.497, 0.0926], ["Ga", 0.751, 0.7513, 0.0923], ["Sb", 0.1273, 0.3676, 0.0362], ["Sb", 0.3736, 0.1275, 0.0455], ["Sb", 0.1326, 0.8729, 0.0516], ["Sb", 0.3923, 0.6347, 0.0492], ["Sb", 0.6208, 0.3646, 0.0447], ["Sb", 0.8863, 0.1398, 0.0423], ["Sb", 0.6337, 0.8728, 0.0429], ["Sb", 0.8729, 0.6332, 0.042], ["Ga", 0.0304, 0.217, 0.9779], ["Ga", 0.2383, 0.0073, 0.0032], ["Ga", 0.9933, 0.7859, 0.0015], ["Ga", 0.2834, 0.4959, 0.0059], ["Ga", 0.4601, 0.2764, 0.9977], ["Ga", 0.7929, 0.9807, 0.002], ["Ga", 0.5318, 0.7288, 0.9925], ["Ga", 0.7107, 0.5246, 0.0039], ["Al", 0.3864, 0.0384, 0.6719], ["O", 0.4696, 0.2058, 0.951], ["O", 0.3942, 0.3673, 0.7852], ["O", 0.0663, 0.1659, 0.5766], ["Al", 0.0095, 0.725, 0.9084], ["O", 0.0496, 0.6101, 0.7561], ["O", 0.7196, 0.8734, 0.6178], ["O", 0.807, 0.743, 0.5162], ["O", 0.4975, 0.5506, 0.7562], ["O", 0.9159, 0.189, 0.8679], ["O", 0.0023, 0.8257, 0.871], ["O", 0.2396, 0.7036, 0.4983], ["Hf", 0.5779, 0.5733, 0.5319], ["O", 0.3333, 0.7374, 0.5767], ["O", 0.8259, 0.8061, 0.8252], ["O", 0.5912, 0.7283, 0.5471], ["O", 0.8385, 0.3675, 0.4822], ["Hf", 0.5922, 0.9565, 0.637], ["Al", 0.3274, 0.227, 0.6148], ["O", 0.9753, 0.2844, 0.6377], ["O", 0.2431, 0.2299, 0.8713], ["Al", 0.9862, 0.9555, 0.7607], ["Al", 0.3093, 0.5053, 0.6798], ["Al", 0.5011, 0.0032, 0.7946], ["O", 0.0617, 0.2943, 0.928], ["O", 0.9246, 0.9159, 0.9838], ["O", 0.1871, 0.5397, 0.5605], ["Hf", 0.5089, 0.3445, 0.7237], ["Al", 0.1332, 0.5795, 0.6071], ["O", 0.4073, 0.9516, 0.5051], ["Al", 0.8483, 0.8427, 0.8754], ["O", 0.9979, 0.9962, 0.8139], ["Hf", 0.4142, 0.6636, 0.6233], ["Al", 0.1939, 0.6371, 0.7573], ["Hf", 0.3104, 0.6098, 0.5376], ["O", 0.652, 0.6637, 0.8181], ["Al", 0.1651, 0.3366, 0.8901], ["O", 0.4873, 0.7749, 0.8323], ["O", 0.8537, 0.7764, 0.6723], ["Hf", 0.3666, 0.2276, 0.8173], ["O", 0.4634, 0.1366, 0.7852], ["O", 0.4332, 0.5741, 0.9134], ["Hf", 0.6637, 0.5095, 0.7958], ["O", 0.3789, 0.9282, 0.7845], ["Al", 0.514, 0.639, 0.7153], ["Hf", 0.5228, 0.6421, 0.8673], ["Hf", 0.8728, 0.6141, 0.5449], ["Hf", 0.8895, 0.4396, 0.6312], ["O", 0.9395, 0.6045, 0.8307], ["O", 0.2538, 0.0981, 0.8164], ["O", 0.0601, 0.7975, 0.9494], ["O", 0.5869, 0.3955, 0.5254], ["O", 0.8736, 0.8849, 0.4553], ["Al", 0.5077, 0.056, 0.8813], ["O", 0.4655, 0.2054, 0.8654], ["O", 0.5493, 0.7504, 0.6353], ["O", 0.5164, 0.947, 0.9188], ["O", 0.2519, 0.4471, 0.8921], ["Hf", 0.7336, 0.4807, 0.7015], ["O", 0.573, 0.5776, 0.9813], ["Al", 0.2647, 0.2655, 0.7009], ["O", 0.9696, 0.5945, 0.5946], ["Hf", 0.2592, 0.5947, 0.9098], ["O", 0.6667, 0.2702, 0.5804], ["O", 0.308, 0.9605, 0.7055], ["Al", 0.0018, 0.5178, 0.8638], ["Hf", 0.7972, 0.1242, 0.9128], ["O", 0.5812, 0.9561, 0.5713], ["O", 0.1099, 0.0062, 0.7455], ["O", 0.8067, 0.2906, 0.9194], ["O", 0.4597, 0.2868, 0.6071], ["O", 0.4249, 0.5904, 0.6793], ["O", 0.3223, 0.7459, 0.8811], ["O", 0.7101, 0.429, 0.8429], ["O", 0.2228, 0.3151, 0.6181], ["O", 0.0861, 0.6107, 0.8935], ["O", 0.2928, 0.6101, 0.7978], ["O", 0.4553, 0.5636, 0.5782], ["O", 0.8797, 0.3524, 0.5755], ["Hf", 0.664, 0.8268, 0.8175], ["Hf", 0.05, 0.9794, 0.945], ["O", 0.6977, 0.8495, 0.8805], ["O", 0.6338, 0.1433, 0.8993], ["Al", 0.7412, 0.6701, 0.9313], ["O", 0.0063, 0.8148, 0.7787], ["O", 0.6612, 0.6017, 0.8949], ["O", 0.6726, 0.8649, 0.6902], ["O", 0.2334, 0.9395, 0.9512], ["O", 0.776, 0.7708, 0.7545], ["Hf", 0.1597, 0.0717, 0.547], ["O", 0.4275, 0.9928, 0.6235], ["O", 0.0337, 0.6619, 0.6719], ["Hf", 0.4179, 0.0072, 0.5606], ["O", 0.263, 0.5652, 0.6352], ["O", 0.8543, 0.1183, 0.5809], ["Hf", 0.6151, 0.2768, 0.6414], ["Al", 0.9772, 0.0641, 0.8588], ["O", 0.6453, 0.1066, 0.6253], ["Al", 0.9468, 0.3166, 0.8932], ["O", 0.4924, 0.5198, 0.8332], ["Hf", 0.7104, 0.7171, 0.6489], ["O", 0.9635, 0.5439, 0.5067], ["O", 0.3186, 0.1419, 0.5713], ["O", 0.9396, 0.1112, 0.9471], ["O", 0.1928, 0.1338, 0.496], ["Al", 0.4955, 0.4882, 0.9492], ["O", 0.2193, 0.5464, 0.7179], ["O", 0.9536, 0.8914, 0.595], ["O", 0.4245, 0.782, 0.9599], ["O", 0.5236, 0.1334, 0.5404], ["O", 0.5985, 0.9191, 0.7696], ["Hf", 0.7096, 0.8269, 0.5596], ["O", 0.7737, 0.5404, 0.9531], ["O", 0.4014, 0.4149, 0.9799], ["O", 0.142, 0.3366, 0.6955], ["Al", 0.9443, 0.2246, 0.5917], ["Hf", 0.8963, 0.6838, 0.7825], ["O", 0.3544, 0.0164, 0.883], ["O", 0.0654, 0.4714, 0.639], ["O", 0.4652, 0.7774, 0.7196], ["O", 0.5131, 0.9942, 0.6919], ["Hf", 0.96, 0.7503, 0.6246], ["O", 0.2447, 0.9418, 0.5747], ["O", 0.2816, 0.1893, 0.744], ["O", 0.1968, 0.8582, 0.8261], ["O", 0.7411, 0.5212, 0.5491], ["O", 0.7317, 0.9987, 0.9498], ["Al", 0.5603, 0.8863, 0.7212], ["O", 0.1016, 0.0411, 0.8872], ["Al", 0.8051, 0.8552, 0.714], ["O", 0.7915, 0.5496, 0.7607], ["O", 0.2325, 0.583, 0.9651], ["Al", 0.2334, 0.0864, 0.8691], ["O", 0.5464, 0.2182, 0.6925], ["O", 0.8735, 0.988, 0.8847], ["O", 0.773, 0.5575, 0.6453], ["O", 0.8039, 0.7136, 0.5935], ["O", 0.6226, 0.5972, 0.4756], ["O", 0.6498, 0.6295, 0.7], ["O", 0.7271, 0.201, 0.5103], ["Hf", 0.3598, 0.8748, 0.9201], ["Hf", 0.7372, 0.4407, 0.9014], ["Al", 0.238, 0.8185, 0.6031], ["O", 0.7775, 0.9698, 0.5396], ["Hf", 0.6859, 0.1036, 0.5615], ["O", 0.8629, 0.7303, 0.9128], ["O", 0.6495, 0.3945, 0.7502], ["O", 0.056, 0.3825, 0.8591], ["Hf", 0.0516, 0.5311, 0.701], ["Al", 0.9104, 0.9918, 0.5616], ["O", 0.5792, 0.3891, 0.9217], ["Hf", 0.478, 0.2878, 0.5451], ["Al", 0.3243, 0.8167, 0.7039], ["O", 0.4282, 0.544, 0.5012], ["Hf", 0.255, 0.0368, 0.7595], ["O", 0.2574, 0.7638, 0.7475], ["O", 0.5659, 0.9871, 0.8399], ["Hf", 0.3295, 0.7869, 0.8108], ["O", 0.659, 0.7704, 0.9543], ["O", 0.8789, 0.9651, 0.729], ["O", 0.0131, 0.9997, 0.5228], ["O", 0.1223, 0.7347, 0.6056], ["Hf", 0.7499, 0.3557, 0.5364], ["O", 0.5797, 0.4195, 0.6775], ["O", 0.3593, 0.3767, 0.6967], ["O", 0.9036, 0.4617, 0.6946], ["O", 0.1205, 0.0899, 0.9816], ["Al", 0.647, 0.8959, 0.928], ["Al", 0.4009, 0.51, 0.7929], ["O", 0.7602, 0.3475, 0.6543], ["Al", 0.0574, 0.8633, 0.825], ["O", 0.364, 0.3015, 0.5059], ["Al", 0.1075, 0.333, 0.6448], ["Al", 0.538, 0.2521, 0.9097], ["O", 0.3084, 0.7931, 0.6515], ["O", 0.8985, 0.4579, 0.8932], ["O", 0.3207, 0.165, 0.6639]]}, "definitions": "The barrier for holes is the channel's valence edge less the insulator's, and that for electrons is the insulator's conduction edge less the channel's. By our own rule, the glass's valence edge passes over one filled level for every 20 anions, which in oxides usually puts it 0.2 to 0.7 eV under the highest, and with nitrogen can put it further. Its conduction edge passes over up to as many empty levels that are spread over fewer than ten atoms.", "run_times": ["r²SCAN and HSE06 on the channel's crystal in our DFT code (8 atoms): 64 s on 16 vCPUs (AMD EPYC).", "melt, quench and vibrations of the glass with PET-MAD, 6 runs (110 atoms): 1,183 to 3,055 s each on 4 vCPUs (AMD EPYC, Intel Xeon).", "r²SCAN relaxation of the glass in our DFT code, 6 runs (110 atoms): 103 to 421 s each on 16 vCPUs (AMD EPYC, Intel Xeon).", "levels of the glass in our DFT code, once with HSE06 and twice with dielectric-dependent PBE0, 6 runs (110 atoms): 289 to 497 s each on 16 vCPUs (AMD EPYC).", "melt and quench of the insulator on the channel with PET-MAD, 10 runs (265 atoms): 516 to 1,347 s each on 16 vCPUs (AMD EPYC, Intel Xeon).", "r²SCAN relaxation of the stack in our DFT code, 10 runs (265 atoms): 370 to 1,816 s each on 16 vCPUs (AMD EPYC, Intel Xeon)."]}